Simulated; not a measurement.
{"formula": "PdCu2Al4", "space_group": "I4/mmm", "property": "Bader charges", "method": {"name": "r²SCAN, with Bader's analysis of the density", "program": "our DFT code", "known_error": "In our tests on over 100 crystals, our DFT code's and VASP's mean charges of an element differed by 0.01 e in the median, and by about 0.3 e at most, in perchlorates, where our DFT code's match a calculation with all the electrons."}, "notes": ["A Bader charge is not an oxidation state: in a salt it's usually smaller, and in an alloy it also counts how the atoms share the space.", "Our own script averages the atoms' charges, and gives any maximum of the density on a bond between two like atoms of a non-metal or metalloid to those atoms.", "Electrons between the atoms, as in an electride, count as an atom's unless the density has a maximum there."], "values": {"mean_charges_e": {"Pd": -2.79, "Cu": -1.62, "Al": 1.51}, "mean_basin_volumes_Å3": {"Pd": 26.9, "Cu": 20.1, "Al": 9.0}}, "structure": {"cell": {"a": 5.919, "c": 5.881}, "sites": [["Pd", "2a", 0, 0, 0], ["Cu", "4c", 0, 0.5, 0], ["Al", "8f", 0.25, 0.25, 0.25]], "relaxed_in": "r²SCAN", "starting_structure": "a calculated one from the Alexandria database"}, "ground_state": {"method": "r²SCAN", "program": "our DFT code", "energy_above_hull_meV_per_atom": 84, "magnetic_order": "none"}, "run_times": {"this_property": ["Our DFT code, r²SCAN single point with Bader charges (7 atoms, 864 k-points): 24 s on 4 vCPUs (Intel Xeon)."]}}